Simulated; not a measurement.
{"material": "amorphous As₁₀Se₆₀Te₃₀", "nominal_atomic_percent": {"As": 10.0, "Se": 60.0, "Te": 30.0}, "how_its_cells_were_made": "A learned potential (a NEP) cooled 6 melts of about 100 atoms (starting temperature 1200 K) at 0.7 K/ps, under 0.3 GPa, and another, PET-MAD, annealed them. VASP, in r²SCAN+rVV10 without spin, then relaxed each glass's atoms and volume at 0 K. The melts were cooled under a load, which was chosen to bring six trial glasses near their measured densities. So fast a quench leaves more disorder than a real glass has, and the composition may really crystallise or unmix.", "cell": "Number 6 of 6. One cell's values scatter about the glass's.", "atoms_in_the_cell": {"As": 10, "Se": 60, "Te": 30}, "structure": {"method": "A learned potential's quench, last relaxed in r²SCAN+rVV10 by our DFT code.", "cubic_cell_side_angstrom": 14.675, "positions_angstrom": {"As": [[13.41, 12.46, 10.93], [14.53, 2.6, 0.09], [2.66, 2.2, 7.58], [12.82, 5.89, 2.62], [6.65, 5.86, 4.26], [9.46, 11.91, 9.35], [1.18, 11.32, 7.04], [0.34, 8.52, 13.15], [9.91, 4.66, 7.47], [13.49, 0.3, 2.3]], "Se": [[6.68, 5.22, 6.57], [6.05, 6.44, 13.86], [0.21, 2.27, 7.67], [11.71, 13.34, 2.09], [11.33, 12.95, 8.23], [0.2, 5.23, 3.86], [5.72, 12.56, 10.84], [8.5, 8.23, 11.51], [3.03, 2.52, 5.24], [1.45, 9.83, 0.2], [2.4, 7.18, 13.27], [1.22, 2.53, 2.17], [3.29, 9.17, 5.49], [8.73, 2.25, 12.13], [5.68, 1.91, 8.79], [7.04, 3.57, 3.71], [0.76, 12.04, 12.1], [14.13, 0.21, 14.65], [8.57, 10.96, 7.24], [13.8, 0.14, 10.6], [4.41, 4.08, 0.78], [4.41, 7.86, 8.01], [0.96, 9.89, 11.2], [4.7, 12.38, 1.24], [1.01, 13.5, 8.12], [1.68, 2.83, 13.2], [12.02, 2.7, 12.61], [11.63, 0.83, 11.19], [11.57, 12.63, 12.47], [4.21, 5.99, 4.43], [10.29, 7.03, 14.42], [12.71, 8.22, 3.04], [2.99, 4.48, 8.18], [13.36, 6.99, 10.98], [2.09, 8.98, 3.34], [10.9, 5.67, 5.49], [11.47, 2.92, 7.54], [5.01, 4.04, 9.45], [2.6, 13.35, 0.63], [7.38, 9.5, 3.94], [11.76, 2.53, 4.46], [8.28, 10.52, 14.52], [8.18, 13.84, 9.89], [10.92, 6.25, 9.08], [14.28, 11.05, 1.18], [2.29, 5.94, 11.27], [6.26, 11.3, 7.25], [10.11, 7.86, 5.96], [14.26, 11.62, 5.25], [3.93, 11.55, 12.21], [12.66, 9.93, 5.97], [3.28, 11.51, 5.81], [11.15, 13.44, 4.39], [7.7, 14.66, 0.41], [14.34, 7.8, 9.02], [7.23, 13.38, 4.74], [10.56, 10.49, 0.54], [14.17, 6.04, 0.63], [14.52, 0.27, 6.51], [12.21, 2.44, 2.1]], "Te": [[5.03, 0.62, 12.85], [6.0, 7.98, 11.78], [6.38, 3.05, 12.62], [0.59, 7.08, 5.5], [13.96, 5.74, 7.58], [9.34, 5.83, 11.02], [3.37, 1.71, 1.1], [3.89, 13.48, 9.27], [10.11, 8.83, 3.5], [3.34, 7.0, 2.24], [9.22, 6.51, 1.94], [5.5, 0.12, 3.42], [0.22, 4.47, 11.66], [7.69, 11.72, 2.77], [1.15, 12.5, 2.57], [2.85, 0.7, 11.19], [4.9, 10.39, 14.21], [12.64, 10.7, 8.41], [12.27, 5.49, 13.66], [9.56, 1.21, 8.71], [9.73, 1.53, 14.44], [7.47, 1.65, 6.9], [11.79, 10.07, 13.02], [6.09, 7.71, 1.41], [3.1, 0.01, 4.77], [6.9, 3.46, 1.12], [8.07, 12.78, 13.35], [9.75, 0.89, 4.44], [5.13, 10.07, 9.25], [6.88, 7.58, 7.42]]}}, "density": {"method": "The volume that VASP's r²SCAN+rVV10 gave after the learned potential's quench.", "known_error": "It was about 4% under the measured density in 32 chalcogenide glasses and films.", "g_per_cm3": 4.89}, "thermal_conductivity": {"method": "Calculated by the harmonic theory of Allen and Feldman, in r²SCAN+rVV10 without spin, by our plane-wave PAW DFT code. That relaxed the cell's atoms again at its volume, to 0.003 eV/Å, and found its force constants by perturbation theory, at 300 eV and Γ. They were interpolated to 4×4×4 wavevectors. The long-ranged forces of the Born charges are left out in this cell, where the filled and empty levels at that k-point, which may be a defect's, lie within 0.5 eV, and the levels there are smeared by 0.05 eV. A mode's diffusivity sums its couplings to the others by the heat flux, and we gave that sum's delta function a Gaussian's standard deviation of 0.3 meV, which is four spacings of the lower half of the modes. The modes have Bose–Einstein statistics, and the structure is frozen at every temperature. Anharmonicity, the long free paths of sound waves, any electrons' heat and a film's interfaces are left out.", "known_error": "It usually reads low, and it failed its check on changes. For about 35 chalcogenide glasses and films at room temperature, it gave a median of about 0.75 of the measured value, and 0.6 to 1.15 for eight in ten. Most bulk selenides read about 0.7, as did Ge₂Sb₂Te₅, the best-measured film, while one laboratory's films and two Te-rich glasses mostly read high. It followed the changes among bulk Ge–Ga–Se glasses, but among like tellurides it did worse than assuming none. Other temperatures are unchecked, and many such glasses soften or crystallise below 600 K.", "at_300_k_w_per_m_k": 0.146, "along_x_y_and_z_at_300_k_w_per_m_k": [0.142, 0.144, 0.152], "by_temperature_w_per_m_k": {"100 K": 0.137, "150 K": 0.142, "200 K": 0.144, "250 K": 0.145, "300 K": 0.146, "400 K": 0.146, "500 K": 0.147, "600 K": 0.147}, "notes_on_the_results": {"cautions": ["It had an imaginary mode of 9.5 cm⁻¹ at Γ, and was pushed along that and relaxed again."]}}, "run_times": ["r²SCAN+rVV10 relaxation, perturbation theory and Allen–Feldman sums in our DFT code (100 atoms): 2,236 s on 16 vCPUs (AMD EPYC)."]}